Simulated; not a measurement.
{"formula": "AlSb", "space_group": "P6_3mc", "property": "electric field gradients and quadrupole couplings", "method": {"name": "r²SCAN+rVV10", "program": "dft", "known_error": "In our tests on 74 crystals, 83 quadrupole couplings of various elements lay typically 10% from the measured ones, and within 25% four times in five, though small ones can be far off."}, "notes": ["The gradients are for atoms at rest. Vzz is the tensor's principal value of largest size. A coupling is the size of eQVzz/h, for the isotope's tabulated quadrupole moment Q (Stone, IAEA, INDC(NDS)-0833, 2021).", "Spin–orbit coupling is left out, which can move the gradients at and beside Sb. In our tests it moved some heavy elements' by next to nothing, and Bi's in Bi₂Se₃ by over half.", "The remaining notes are on the crystal's structure and ground state.", "The gap in r²SCAN+rVV10 is typically 20 to 30% too narrow, by our tests.", "With spin–orbit coupling a gap in r²SCAN+rVV10 is usually too narrow, so it needn't be nearer the real one than the gap without."], "structure": {"cell": {"a": 4.339, "c": 7.156}, "sites": [["Al", "2b", "1/3", "2/3", 0], ["Sb", "2b", "1/3", "2/3", 0.3736]], "relaxed_in": "r²SCAN+rVV10", "starting_structure": "a calculated one from the Materials Project"}, "values": {"sites": {"Al": {"Vzz_1e21_V_per_m2": 0.089, "asymmetry": 0.0, "isotope": "27Al", "quadrupole_coupling_size_MHz": 0.317, "highest_NQR_line_MHz": 0.095}, "Sb": {"Vzz_1e21_V_per_m2": 1.47, "asymmetry": 0.0, "Vzz_axis": "along c (towards a neighbouring Al)", "isotope": "121Sb", "quadrupole_coupling_size_MHz": 19.3, "highest_NQR_line_MHz": 5.78}}}, "ground_state": {"method": "r²SCAN+rVV10", "program": "dft", "energy_above_hull_meV_per_atom": 7, "magnetic_order": "none"}, "notes_on_the_results": {"notes": ["By Löwdin's projections, Sb's p orbital along the axis of Vzz holds 1.21 electrons, and the two across it 1.22 each on average. These counts move charge from anions to cations, so they compare only between sites with like neighbours, and to about 0.03 electron. In our tests an imbalance of under 0.2 electron followed the gradient poorly.", "The remaining notes are on the crystal's structure and ground state.", "The crystal lies 7 meV per atom above another structure of this formula, a measured one (COD 9008832) in space group F-43m."]}, "run_times": {"this_property": ["r²SCAN+rVV10 single point with electric field gradients (4 atoms, 486 k-points): 8 s on 4 vCPUs (AMD EPYC).", "r²SCAN+rVV10 single point (4 atoms, 486 k-points): 8 s on 4 vCPUs (AMD EPYC).", "Together these used 64 vCPU-seconds."]}}